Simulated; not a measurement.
{"formula": "C6H10N8O5", "space_group": "P-1", "property": "refractive index and optical absorption", "method": {"name": "r²SCAN+rVV10 by independent particles, moved to HSE06's gap, without excitons, local fields, phonons or spin–orbit coupling", "program": "dft", "known_error": "In our tests on three crystals of molecules or rare-gas atoms the refractive index was 6 to 9% too high, partly because their relaxed cells are denser than the measured ones."}, "notes": ["Local fields, which are strong in a molecule or a molecular ion, would lower the index most along its bonds, and can halve the birefringence, though they hardly changed a carbonate's.", "The onsets rest on HSE06's gap, which is too narrow in such crystals, and leave out excitons, which lower a real edge and so take back much of that error, or reverse it. In our two tests, that gap lay 0.3 and 0.4 eV above the measured edge of absorption.", "Coordinates of k are in the reciprocal axes of the conventional cell.", "The remaining notes are on the crystal's structure and ground state.", "In a crystal of molecules, the gap in r²SCAN+rVV10 was typically 35 to 45% narrower than by G₀W₀ in our tests."], "structure": {"cell": {"a": 6.339, "b": 6.928, "c": 11.987, "alpha": 94.15, "beta": 105.53, "gamma": 99.66}, "sites": [["C", "2i", 0.2276, 0.0813, 0.1642], ["C", "2i", 0.2393, 0.6671, 0.4973], ["C", "2i", 0.2438, 0.5145, 0.404], ["C", "2i", 0.2437, 0.7977, 0.6693], ["C", "2i", 0.2478, 0.2904, 0.0386], ["C", "2i", 0.2524, 0.4831, 0.9918], ["H", "2i", 0.2096, 0.8545, 0.265], ["H", "2i", 0.2181, 0.0913, 0.3311], ["H", "2i", 0.2171, 0.3874, 0.2085], ["H", "2i", 0.2328, 0.0777, 0.6134], ["H", "2i", 0.2498, 0.9608, 0.8189], ["H", "2i", 0.2554, 0.8422, 0.0495], ["H", "2i", 0.257, 0.7081, 0.8289], ["H", "2i", 0.2738, 0.4953, 0.6423], ["H", "2i", 0.3159, 0.3424, 0.7892], ["H", "2i", 0.5015, 0.3308, 0.725], ["O", "2i", 0.233, 0.5721, 0.3047], ["O", "2i", 0.2447, 0.6223, 0.0623], ["O", "2i", 0.2545, 0.3456, 0.431], ["O", "2i", 0.2648, 0.4912, 0.8896], ["O", "2i", 0.3406, 0.2996, 0.7139], ["N", "2i", 0.2108, 0.0005, 0.2589], ["N", "2i", 0.2227, 0.8498, 0.485], ["N", "2i", 0.2244, 0.9298, 0.5923], ["N", "2i", 0.2252, 0.2716, 0.1479], ["N", "2i", 0.2498, 0.9933, 0.0656], ["N", "2i", 0.2524, 0.6283, 0.6093], ["N", "2i", 0.2523, 0.826, 0.7807], ["N", "2i", 0.2625, 0.1233, 0.9864]], "relaxed_in": "r²SCAN+rVV10", "starting_structure": "a measured one from the Crystallography Open Database"}, "values": {"refractive_index_at_long_wavelengths": 1.72, "electronic_permittivity": 2.97, "refractive_index_at_589_nm": 1.75, "refractive_index_at_589_nm_by_polarisation": {"nearly perpendicular to the bc plane": 1.48, "at 14° from c": 1.86, "at 18° from b": 1.89}, "birefringence_at_long_wavelengths": 0.369, "birefringence_at_589_nm": 0.406, "abbe_number": 31, "onset_of_direct_absorption_at_1_per_μm_eV": 4.59, "onset_above_band_gap_eV": 0.08, "onset_of_direct_absorption_at_10_per_μm_eV": 4.62, "direct_absorption_at_589_nm_per_μm": 0, "efficiency_of_an_ideal_solar_cell_0.5_μm_thick_by_direct_absorption_percent": 0.0}, "ground_state": {"method": "r²SCAN+rVV10", "program": "dft", "energy_above_hull_meV_per_atom": 115, "magnetic_order": "none"}, "notes_on_the_results": {"notes": ["Every transition is moved up by 0.98 eV, which makes the least direct gap 4.59 eV, as in HSE06. The band gap in HSE06 is 4.51 eV, and without phonons nothing is absorbed between the two.", "The transition across r²SCAN+rVV10's least direct gap, at a point near k = (0.17, −0.33, 0.22), is weak: its Kane energy 2|p|²/m is 0.33 eV, as a mean over polarisations. The first transition at that point whose mean Kane energy is 1 eV or more lies 2.09 eV higher. But absorption is strong just above that gap, so the transition across the least direct gap doesn't describe the edge.", "Some polarisation reaches 1 per μm at 4.59 eV, and at 4.75 eV all of them do, a spread of 0.16 eV. The first polarisation lies at 15° from b and the last nearly perpendicular to the bc plane, 83° apart.", "Up to 12 eV, the mean ε₂, smoothed by 0.1 eV, has peaks of 1.7 at 4.8 eV, 4.2 at 6.9 eV, 2.1 at 9.2 eV and 2.0 at 10.1 eV."]}, "run_times": {"this_property": ["HSE06 single point with band energies (58 atoms, 12 k-points, bands at 8 k-points): 44 s on 16 vCPUs (Intel Xeon).", "r²SCAN+rVV10 single point with independent-particle optics (58 atoms, 40 k-points, 20-point k-mesh for the optics, 233 bands, k·p interpolation between the k-points): 52 s on 16 vCPUs (Intel Xeon).", "r²SCAN+rVV10 single point with independent-particle optics (58 atoms, 40 k-points, 1 k-point for the optics, 84 empty bands): 32 s on 16 vCPUs (Intel Xeon).", "Together these used 34 vCPU-minutes."]}}